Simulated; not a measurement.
{"formula": "Rb2LiFeF6", "space_group": "R-3m", "property": "effective masses", "method": {"name": "r²SCAN+U without spin–orbit coupling or phonons, as the bare bands' conductivity masses, averaged over each edge's carriers at 300 K", "program": "The DFT code and BoltzTraP2 26.3.1"}, "notes": ["A carrier's mass is the harmonic mean over directions.", "The distance to the next band is the least at one k-point, among the states within 0.1 eV of the edge.", "A density-of-states mass is that of one band with both spins which would hold as many carriers.", "The moments are held in their order, which a real crystal may have lost at 300 K. Another order, even of nearly the same energy, can halve or double a heavy mass.", "Values are capped at 50 mₑ. A heavier mass is only rough, and the interpolation's noise can make it far too light.", "These masses can depend strongly on the U, and with the same U two codes differed by a quarter in one of our tests. Real carriers in such a crystal may hop as small polarons, which are left out.", "The remaining notes are on the crystal's structure and ground state.", "In our tests on five chlorides and bromides, the gap in r²SCAN with a U was up to 1.5 eV too narrow. We have tested no fluoride, whose gap may be several eV too narrow.", "r²SCAN+U can choose the wrong magnetic order, or give one to a crystal that really has none."], "caution": "Some of these results are doubtful; see the notes after them.", "structure": {"cell": {"a": 5.869, "c": 28.662}, "sites": [["Rb", "6c", 0, 0, 0.1273], ["Rb", "6c", 0, 0, 0.2836], ["Li", "6c", 0, 0, 0.4038], ["Fe", "3a", 0, 0, 0], ["Fe", "3b", 0, 0, 0.5], ["F", "18h", 0.1502, 0.8498, 0.4585], ["F", "18h", 0.1587, 0.8413, 0.0386]], "relaxed_in": "r²SCAN+U (U = 2.5 eV on Fe)", "starting_structure": "a calculated one from the Materials Project"}, "values": {"electron_mass_mₑ": "over 50", "electron_masses_by_direction_mₑ": {"in the ab plane": "over 50", "along c": "over 50"}, "electron_density_of_states_mass_mₑ": 18, "effective_density_of_conduction_states_at_300_K_per_cm3": 1.9e+21, "conduction_bottom_at": "Γ", "distance_to_the_next_conduction_band_of_its_spin_eV": 0.02, "distance_to_the_conduction_bottom_of_the_other_spin_eV": 0.4, "hole_mass_mₑ": 29, "hole_masses_by_direction_mₑ": {"in the ab plane": 19, "along c": "over 50"}, "hole_density_of_states_mass_mₑ": 21, "effective_density_of_valence_states_at_300_K_per_cm3": 2.4e+21, "valence_top_at": "Γ", "distance_to_the_next_valence_band_of_its_spin_eV": 0.0, "distance_to_the_valence_top_of_the_other_spin_eV": 0.5}, "ground_state": {"method": "r²SCAN+U", "program": "dft", "energy_above_hull_meV_per_atom": 0, "magnetic_order": "ferrimagnetic", "kind_of_order_is_decided_in_this_method": false}, "notes_on_the_results": {"notes": ["Electrons, whose edge lies at Γ: 71 mₑ in the ab plane and 70000 along c, with a harmonic mean of 110. Their density-of-states mass, that of one band with both spins which would hold as many carriers as all their valleys do, is 17.6 mₑ. At the edge's own wavevector, the next band of its spin lies 0.05 eV higher. Among the states within 0.1 eV of the edge, that vertical distance falls to about 0.02 eV. The other spin's edge lies about 0.40 eV higher.", "Holes, whose edge lies at Γ: 19.3 mₑ in the ab plane and 2200 along c, with a harmonic mean of 28.8. Their density-of-states mass, that of one band with both spins which would hold as many carriers as all their valleys do, is 20.7 mₑ. Two bands of one spin meet at the edge. The other spin's edge lies about 0.50 eV lower.", "The remaining notes are on the crystal's structure and ground state.", "The magnetic order is undecided, since the lowest states are too close to rank with confidence. Its opposed Fe moments are equal, as in an antiferromagnet, and it counts as ferrimagnetic only because no symmetry relates their sites."], "on_the_method": {"known_error": "We have no test on magnets or on bands as narrow as its electrons' and holes', whose masses depend strongly on the functional and the U, and whose real carriers often hop as small polarons."}}, "run_times": {"this_property": ["r²SCAN+U single point with band energies, 4 runs (20 atoms, 200 k-points, spin-polarised): from 16 s (bands at 28 k-points) to 51 s (bands at 320 k-points) on 16 vCPUs (AMD EPYC), summing to 2.3 min.", "BoltzTraP2, band interpolation and Boltzmann transport (20 atoms, 8 bands, 61 irreducible k-points): 10 s on 4 vCPUs (AMD EPYC).", "Together these used 37 vCPU-minutes."]}}